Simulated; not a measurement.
{"formula": "BaSrRu2O8", "space_group": "R-3", "property": "infrared spectrum", "method": {"name": "r²SCAN, from the harmonic vibrations at Γ and the Born charges, with those charges from Berry phases, and with the electronic permittivity in HSE06", "program": "dft", "known_error": "In our tests of r²SCAN on 200 measured infrared and Raman lines of 41 crystals, half of the frequencies were within 1.6% and nine in ten within 7%, soft ones worst, but no intensity was compared with a measurement; none of those tests was on a magnet."}, "notes": ["In our tests HSE06's electronic permittivity was 5% below the measured one in MnO, and 7 to 25% below PBEsol+U's in four oxides.", "By symmetry, the optical modes are 5Ag + 5Eg, seen in Raman spectra alone; and 6Au + 6Eu, seen in infrared spectra alone.", "Only a few kinds of bond are examined in naming a mode's motion, so it may also stretch others.", "The lines are at their harmonic, transverse frequencies. Stability away from Γ wasn't calculated. Intensities are areas, averaged over directions and for a mole of the formula as it's written. A relative one has the largest as 100, and is null where symmetry forbids the line. Brackets give the direction of the field that is absorbed. Only the main shares of the kinetic energy are given.", "The remaining notes are on the crystal's structure and ground state.", "r²SCAN can choose the wrong magnetic order, or give one to a crystal that really has none."], "caution": "Some of these results are doubtful; see the notes after them.", "structure": {"cell": {"a": 5.5, "c": 22.365}, "sites": [["Ba", "3a", 0, 0, 0], ["Sr", "3b", 0, 0, 0.5], ["Ru", "6c", 0, 0, 0.2523], ["O", "6c", 0, 0, 0.3314], ["O", "18f", 0.0036, 0.3801, 0.4354]], "relaxed_in": "r²SCAN", "starting_structure": "a calculated one from the Alexandria database"}, "values": {"infrared_active_lines": 12, "strongest_line_cm-1": 766, "its_intensity_km_per_mol": 2972, "total_intensity_km_per_mol": 5644, "highest_polar_longitudinal_frequency_cm-1": 845, "lines": [{"frequency_cm-1": 27, "symmetry": "Eu (⊥ c)", "relative_intensity": 7, "raman_active": false, "kinetic_energy": "O 56%, Ba 36%"}, {"frequency_cm-1": 92, "symmetry": "Eu (⊥ c)", "relative_intensity": 6, "raman_active": false, "kinetic_energy": "Ba 33%, Sr 33%, O 32%"}, {"frequency_cm-1": 93, "symmetry": "Au (∥ c)", "relative_intensity": 4, "raman_active": false, "kinetic_energy": "Sr 49%, O 45%"}, {"frequency_cm-1": 93, "symmetry": "Eg", "relative_intensity": null, "raman_active": true, "kinetic_energy": "Ru 65%, O 35%", "motion": "shifts RuO₄ groups"}, {"frequency_cm-1": 101, "symmetry": "Ag", "relative_intensity": null, "raman_active": true, "kinetic_energy": "Ru 80%, O 20%", "motion": "shifts RuO₄ groups"}, {"frequency_cm-1": 115, "symmetry": "Au (∥ c)", "relative_intensity": 0, "raman_active": false, "kinetic_energy": "Ba 74%, Ru 16%"}, {"frequency_cm-1": 145, "symmetry": "Eu (⊥ c)", "relative_intensity": 8, "raman_active": false, "kinetic_energy": "Sr 42%, O 38%, Ru 15%"}, {"frequency_cm-1": 156, "symmetry": "Eg", "relative_intensity": null, "raman_active": true, "kinetic_energy": "O 98%", "motion": "turns RuO₄ groups"}, {"frequency_cm-1": 179, "symmetry": "Au (∥ c)", "relative_intensity": 1, "raman_active": false, "kinetic_energy": "O 56%, Ru 23%, Sr 20%"}, {"frequency_cm-1": 197, "symmetry": "Ag", "relative_intensity": null, "raman_active": true, "kinetic_energy": "O 99%", "motion": "turns RuO₄ groups"}, {"frequency_cm-1": 220, "symmetry": "Eu (⊥ c)", "relative_intensity": 7, "raman_active": false, "kinetic_energy": "O 76%, Ru 20%", "motion": "bends RuO₄ groups"}, {"frequency_cm-1": 256, "symmetry": "Au (∥ c)", "relative_intensity": 18, "raman_active": false, "kinetic_energy": "O 84%"}, {"frequency_cm-1": 259, "symmetry": "Eg", "relative_intensity": null, "raman_active": true, "kinetic_energy": "O 87%", "motion": "bends RuO₄ groups"}, {"frequency_cm-1": 304, "symmetry": "Eu (⊥ c)", "relative_intensity": 11, "raman_active": false, "kinetic_energy": "O 92%", "motion": "bends RuO₄ groups"}, {"frequency_cm-1": 308, "symmetry": "Eg", "relative_intensity": null, "raman_active": true, "kinetic_energy": "O 96%", "motion": "bends RuO₄ groups"}, {"frequency_cm-1": 316, "symmetry": "Ag", "relative_intensity": null, "raman_active": true, "kinetic_energy": "O 97%", "motion": "bends RuO₄ groups"}, {"frequency_cm-1": 766, "symmetry": "Eu (⊥ c)", "relative_intensity": 100, "raman_active": false, "kinetic_energy": "O 84%, Ru 16%", "motion": "stretches Ru–O antisymmetrically"}, {"frequency_cm-1": 779, "symmetry": "Eg", "relative_intensity": null, "raman_active": true, "kinetic_energy": "O 83%, Ru 17%", "motion": "stretches Ru–O antisymmetrically"}, {"frequency_cm-1": 784, "symmetry": "Au (∥ c)", "relative_intensity": 25, "raman_active": false, "kinetic_energy": "O 87%", "motion": "stretches Ru–O antisymmetrically"}, {"frequency_cm-1": 797, "symmetry": "Ag", "relative_intensity": null, "raman_active": true, "kinetic_energy": "O 85%, Ru 15%", "motion": "stretches Ru–O antisymmetrically"}, {"frequency_cm-1": 844, "symmetry": "Au (∥ c)", "relative_intensity": 0, "raman_active": false, "kinetic_energy": "O 99%", "motion": "stretches Ru–O symmetrically"}, {"frequency_cm-1": 851, "symmetry": "Ag", "relative_intensity": null, "raman_active": true, "kinetic_energy": "O 100%", "motion": "stretches Ru–O symmetrically"}]}, "ground_state": {"method": "r²SCAN", "program": "dft", "energy_above_hull_meV_per_atom": 78, "magnetic_order": "antiferromagnetic"}, "notes_on_the_results": {"notes": ["The Born charges, as means over directions and each element's atoms, are 2.61 for Ba, 2.96 for Sr, 3.49 for Ru and −1.57 for O. A line's dipole needn't follow from the mean Born charges, since their principal values run from −2.83 to −0.87 for O.", "The polar mode at 27 cm⁻¹ is so soft that a small error in the forces would move it far.", "The remaining notes are on the crystal's structure and ground state.", "Without a U, the gap in r²SCAN of a compound with moments on an open d shell can be several times too narrow.", "The ground state leaves out spin–orbit coupling, which is strong on Ru, and can change or remove the moments, and with them the order and any gap."]}, "run_times": {"this_property": ["r²SCAN finite-difference Γ-point phonons with their ground state, 2 runs (24 atoms, spin-polarised): 6.9 min (98 k-points) and 32 min (324 k-points) on 16 vCPUs (Intel Xeon).", "r²SCAN single point with Berry-phase polarisation, 13 runs (24 atoms, 7×7×7 k-mesh, spin-polarised): 24 s to 4.8 min each on 16 vCPUs, summing to 46 min.", "HSE06 single point (24 atoms, 25 k-points, spin-polarised): 21 s on 16 vCPUs (AMD EPYC).", "HSE06 DFPT permittivity and Born charges with their ground state (24 atoms, 25 k-points, further k-points of its own for the field's response, spin-polarised): 7.1 min on 32 vCPUs (Intel Xeon).", "Together these used 26 vCPU-hours."]}}